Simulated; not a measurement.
{"formula": "PdPtS2", "space_group": "Pmna", "property": "effective masses", "method": {"name": "r²SCAN without spin–orbit coupling or phonons, as the bare bands' conductivity masses, averaged over each edge's carriers at 300 K", "program": "The DFT code and BoltzTraP2 26.3.1"}, "notes": ["A carrier's mass is the harmonic mean over directions.", "The distance to the next band is the least at one k-point, among the states within 0.1 eV of the edge.", "Spin–orbit coupling on its heavy atoms can change the masses markedly.", "The remaining notes are on the crystal's structure and ground state.", "The ground state's two gaps alone don't show whether spin–orbit coupling has inverted the bands."], "caution": "Some of these results are doubtful; see the notes after them.", "structure": {"cell": {"a": 6.145, "b": 4.956, "c": 4.927}, "sites": [["Pd", "2a", 0, 0, 0], ["Pt", "2c", 0.5, 0.5, 0], ["S", "4g", 0.25, 0.252, 0.25]], "relaxed_in": "r²SCAN", "starting_structure": "a calculated one, made by putting other elements into a structure from the Materials Project or the Crystallography Open Database and relaxing it with the learned potential PET-OMat"}, "values": {"electron_mass_mₑ": 0.86, "electron_masses_by_direction_mₑ": {"along a": 0.64, "along c": 1.0, "along b": 1.1}, "electron_density_of_states_mass_mₑ": 0.9, "effective_density_of_conduction_states_at_300_K_per_cm3": 2.1e+19, "conduction_bottom_at": "Γ", "distance_to_the_next_conduction_band_eV": 1.74, "hole_mass_mₑ": 0.99, "hole_masses_by_direction_mₑ": {"along c": 0.63, "along b": 0.98, "along a": 2.2}, "hole_density_of_states_mass_mₑ": 1.4, "effective_density_of_valence_states_at_300_K_per_cm3": 4.1e+19, "valence_top_at": "Γ", "distance_to_the_next_valence_band_eV": 0.03}, "ground_state": {"method": "r²SCAN", "program": "dft", "energy_above_hull_meV_per_atom": 2, "magnetic_order": "none"}, "notes_on_the_results": {"notes": ["The gap of these bands, 0.24 eV, is well under HSE06's with spin–orbit coupling, 1.21, so their edges may be other states than the real ones, or have other shapes.", "The remaining notes are on the crystal's structure and ground state.", "In r²SCAN, a gap as narrow as this crystal's is often half the real one, or less."], "on_the_method": {"known_error": "These bands' gap is far from HSE06's, which our tests don't cover, and a light band's mass can then be off by a factor of two or more."}}, "run_times": {"this_property": ["r²SCAN single point with band energies, 2 runs (8 atoms, 150 k-points): 12 s (bands at 75 k-points) and 13 s (bands at 155 k-points) on 4 vCPUs (AMD EPYC).", "r²SCAN single point with band energies, 4 runs (8 atoms, 150 k-points): from 8 s (bands at 261 k-points) to 10 s (bands at 252 k-points) on 16 vCPUs (AMD EPYC), summing to 35 s.", "BoltzTraP2, band interpolation and Boltzmann transport (8 atoms, 5 bands, 719 irreducible k-points): 27 s on 4 vCPUs (AMD EPYC).", "Together these used 13 vCPU-minutes."]}}